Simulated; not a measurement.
{"formula": "KSc3Cr2O8(OH)6", "space_group": "R-3m", "property": "refractive index and optical absorption", "method": {"name": "r²SCAN by independent particles, moved to HSE06's gap, without excitons, local fields, phonons or spin–orbit coupling", "program": "dft", "known_error": "In our tests on 54 crystals with direct gaps over 1.2 eV, it missed the refractive index measured below the gap by 3% on average, while Abbe numbers were about a quarter too high, and absorption near the edge was often only half the measured."}, "notes": ["The chromate ion also absorbs light below this gap, by an excitation within the ion, so the gap is no edge of absorption. The onsets and the Abbe number are then too high, and the index too low.", "The onsets share the error of HSE06's gap. We have no test on chromates, and in our tests on 35 oxides of other early transition metals with wide gaps, HSE06 lay 1.0 eV above the measured edge of absorption on average.", "Coordinates of k are in the reciprocal axes of the conventional cell.", "The remaining notes are on the crystal's structure and ground state.", "In a chromate or an alkali metal's vanadate, the gap in r²SCAN can be too wide, as four were by 15 to 23% in our tests."], "values": {"refractive_index_at_long_wavelengths": 1.89, "electronic_permittivity": 3.56, "refractive_index_at_589_nm": 1.95, "refractive_index_at_589_nm_by_polarisation": {"across c": 1.93, "along c": 1.98}, "birefringence_at_long_wavelengths": 0.041, "birefringence_at_589_nm": 0.045, "abbe_number": 20, "onset_of_direct_absorption_at_1_per_μm_eV": 4.23, "onset_above_band_gap_eV": 0.02, "onset_of_direct_absorption_at_10_per_μm_eV": 4.28, "direct_absorption_at_589_nm_per_μm": 0, "efficiency_of_an_ideal_solar_cell_0.5_μm_thick_by_direct_absorption_percent": 0.0}, "structure": {"cell": {"a": 7.752, "c": 17.511}, "sites": [["K", "3a", 0, 0, 0], ["Sc", "9d", 0.5, 0, 0.5], ["Cr", "6c", 0, 0, 0.3151], ["O", "6c", 0, 0, 0.4075], ["O", "18h", 0.1148, 0.8852, 0.7183], ["O", "18h", 0.127, 0.873, 0.1364], ["H", "18h", 0.1391, 0.8609, 0.5511]], "relaxed_in": "r²SCAN", "starting_structure": "a calculated one from the Open Quantum Materials Database"}, "ground_state": {"method": "r²SCAN", "program": "dft", "energy_above_hull_meV_per_atom": 0, "magnetic_order": "none"}, "notes_on_the_results": {"notes": ["Every transition is moved up by 1.18 eV, which makes the least direct gap 4.23 eV, as in HSE06. That is also its band gap, to within 0.02 eV.", "The transition across r²SCAN's least direct gap, at the zone-boundary point k = (0.5, 0, 0.5), is weak: its Kane energy 2|p|²/m is 0.21 eV, as a mean over polarisations (0.27 across c and 0.09 along c). The first transition at that point whose mean Kane energy is 1 eV or more lies 0.55 eV higher. But absorption is strong just above that gap, so the transition across the least direct gap doesn't describe the edge.", "The polarisations' onsets lie close together: their spread, from where one reaches 1 per μm to where all do, is 0.02 eV.", "Up to 11 eV, the mean ε₂, smoothed by 0.1 eV, has 6 peaks, of which the lowest in energy and the most prominent are 5.3 at 4.8 eV, 3.2 at 6.8 eV, 4.3 at 8.4 eV and 3.1 at 10.2 eV."]}, "run_times": {"this_property": ["HSE06 single point with band energies (26 atoms, 3×3×3 k-mesh, bands at 6 k-points): 22 s on 16 vCPUs (AMD EPYC).", "r²SCAN single point with independent-particle optics (26 atoms, 4×4×4 k-mesh, 175 bands, k·p interpolation between the k-points): 72 s on 4 vCPUs (Intel Xeon).", "r²SCAN single point with independent-particle optics (26 atoms, 4×4×4 k-mesh, 1 k-point for the optics, 64 empty bands): 25 s on 4 vCPUs (Intel Xeon).", "Together these used 12 vCPU-minutes."]}}